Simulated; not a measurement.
{"formula": "HfZrO4", "space_group": "P-1", "property": "point defect", "of": {"defect": "interstitial H"}, "method": {"name": "r²SCAN supercell at one k-point, searched from several starting structures in PBEsol, corrected for its size, and set against HSE06's band edges, with the energies of the states that are stable or nearly so from a larger supercell of 144 atoms", "program": "VASP 6.6.1, with our DFT code for the band edges and the permittivity, and pydefect 0.10.1 for the correction", "known_error": "Hydrogen's levels were 0.07 eV from measured ones on average in eight semiconductors, though in wide gaps it came out deep where a shallow state is also seen; formation energies were 0.5 eV off for Schottky and Frenkel pairs, nearly all in halides, and a like calculation of neutral oxygen vacancies was 0.8 eV off; those tests had no larger supercell."}, "notes": ["Charges from +1 to −1 were calculated, in a supercell of 72 atoms whose images lie 9.5 Å apart. There, at one mean-value k-point, away from Γ, VASP relaxed 30 defect structures with PBEsol, and then, with r²SCAN, the best at each charge that the defect held. A relaxation stops, often at its first step in the second functional, once it is predicted to gain under 4 meV more in the first or 8 meV in the second, and that gain is counted. One that runs out of steps may have up to 50 meV left. The size correction (after Kumagai and Oba) uses a static permittivity of 16 to 21 by axis.", "Only its likeliest places were calculated, so a lower one may have been missed. Only the nearest neighbours are listed, so longer bonds may be left out. HSE06 often makes so wide a gap too narrow, by a few tenths of an eV or, in the widest, by over 2 eV, so levels may lie further from one edge or both than is given, and one just inside the true gap may be missed. The edges' error also passes into the formation energies of charged states, and of those with a shallow or localised carrier.", "The remaining notes are on the crystal's structure and ground state.", "The gap in r²SCAN is typically 20 to 30% too narrow, by our tests."], "caution": "Some of these results are doubtful; see the notes after them.", "structure": {"cell": {"a": 5.134, "b": 5.204, "c": 5.313, "alpha": 89.89, "beta": 80.57, "gamma": 89.85}, "sites": [["Hf", "2i", 0.223, 0.4588, 0.2084], ["Zr", "2i", 0.2246, 0.0427, 0.7095], ["O", "2i", 0.0505, 0.7553, 0.9783], ["O", "2i", 0.052, 0.7404, 0.4781], ["O", "2i", 0.429, 0.1673, 0.3436], ["O", "2i", 0.4319, 0.3343, 0.8448]], "relaxed_in": "r²SCAN", "starting_structure": "an ordered model of a disordered alloy, made by putting other elements into a structure from the Materials Project or the Crystallography Open Database and relaxing it with the learned potential PET-OMat"}, "values": {"host_band_gap_eV": 5.38, "stable_charges": [1, -1], "transition_levels": [{"charges": "+1/-1", "above_valence_band_eV": 3.89, "below_conduction_band_eV": 1.49}], "formation_energy_with_fermi_level_at_valence_band_top_eV": {"+1": -1.85, "-1": 5.93}, "formation_energy_with_fermi_level_in_mid_gap_eV": 0.83, "growth_for_these_energies": {"favours_the_defect": "most", "chemical_potentials_from_elements_at_0_K_eV": {"H": -0.71}, "in_equilibrium_with": ["H₂ gas at 1000 K and 1 bar"]}}, "ground_state": {"method": "r²SCAN", "program": "our DFT code", "energy_above_hull_meV_per_atom": 0, "magnetic_order": "none"}, "notes_on_the_results": {"notes": ["Aligned by the mean electrostatic potential, HSE06's valence-band top lies 0.69 eV below r²SCAN's, and its conduction-band bottom 0.40 eV above r²SCAN's, whose gap is 4.29 eV with the supercell's settings. These values leave out spin–orbit coupling, which hardly changes the ground state's gap. Unless it is said below, a deep level stays put while those edges move, so its depth changes by that edge's shift.", "With r²SCAN, VASP also relaxed the states that are stable or nearly so in a larger supercell, of 144 atoms whose images lie 12.4 Å apart, and corrected them likewise. That changed their energies by 0.00 eV at +1, 0.00 eV at 0 and −0.01 eV at −1. The results include those changes, while the structures and any other state's energy are the first cell's. Counting from the valence-band top, the first cell alone gave (+1/−1) at 3.90 eV.", "The level (+1/−1) takes more than one electron at once (negative U), and there the charge 0 lies 0.96 eV higher with its electron self-trapped (and its self-interaction taken out).", "At a charge of +1, it has 1 O at 0.98 Å. At a charge of −1, it has 1 Hf at 2.01 Å, 2 Zr at 2.09 to 2.29 Å and 4 O at 2.12 to 2.32 Å.", "These further numbers aren't settled. The distortion that traps the electron costs 0.77 eV, so that its light would peak at 4.09 eV.", "With the Fermi level at the valence-band top, the formation energy is 3.00 eV at a charge of 0. By these runs that charge is never stable.", "H₂ is taken as no richer than at 1000 K and 1 bar, and all else is at 0 K. Steam and hydrogen's other gaseous compounds are counted only as solids at 0 K, so in a crystal that hydrogen reduces easily the true formation energy is higher. With the Fermi level less than 1.85 eV above the valence-band top its energy is below zero, so it would form until it had pushed the Fermi level back."]}, "run_times": {"this_property": ["Our DFT code, r²SCAN single point (12 atoms, 72 k-points): 6 s on 4 vCPUs (AMD EPYC).", "Our DFT code, HSE06 single point with band energies (12 atoms, 48 k-points, bands at 5 k-points): 41 s on 16 vCPUs (AMD EPYC).", "Our DFT code, r²SCAN single point with band energies (12 atoms, 160 k-points, bands at 4 k-points): 9 s on 4 vCPUs (AMD EPYC).", "Our DFT code, r²SCAN DFPT Γ-point phonons, permittivity and Born charges with their ground state (12 atoms, 72 k-points, further k-points of its own for the field's response): 25 s on 16 vCPUs (AMD EPYC).", "pydefect, finite-size charge corrections, 37 runs: 2 to 4 s each on 4 vCPUs, summing to 77 s.", "Its runs, timed or not, include those on the perfect crystal, and any on an element, but not those behind its hull of competing phases."]}}